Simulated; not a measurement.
{"formula": "BaSn(AsO4)2", "space_group": "C2/m", "property": "Mössbauer parameters", "of": {"nucleus": "119Sn"}, "method": {"name": "r²SCAN", "program": "dft", "known_error": "In our tests its isomer shifts missed 27 measured ones by 0.12 mm/s on average, and its splittings were typically a quarter off, and too large for tin(II)."}, "notes": ["The parameters are for atoms at rest. Velocities are for the γ ray of 23.87 keV. The splitting has the sign of eQVzz, for the excited level's tabulated quadrupole moment Q of −132 mb (Stone, IAEA, INDC(NDS)-0833, 2021).", "The isomer shift is against CaSnO₃ or SnO₂, from the density at the nucleus by a straight line that is fitted to the measured shifts of 27 sites. How well it ranks similar crystals hasn't been tested.", "Spin–orbit coupling is left out, which can move the gradients at and beside Sn. In our tests it moved some heavy elements' by next to nothing, and Bi's in Bi₂Se₃ by over half.", "The remaining notes are on the crystal's structure and ground state.", "The gap in r²SCAN is typically 20 to 30% too narrow, by our tests."], "structure": {"cell": {"a": 8.316, "b": 5.51, "c": 7.994, "beta": 94.67}, "sites": [["Ba", "2a", 0, 0, 0], ["Sn", "2c", 0, 0, 0.5], ["As", "4i", 0.3735, 0, 0.7067], ["O", "4i", 0.2425, 0, 0.5352], ["O", "4i", 0.3092, 0, 0.8977], ["O", "8j", 0.0078, 0.249, 0.3077]], "relaxed_in": "r²SCAN", "starting_structure": "a calculated one, made by putting other elements into a structure from the Materials Project or the Crystallography Open Database and relaxing it with the learned potential PET-OMat"}, "values": {"sites": {"Sn": {"isomer_shift_mm_per_s": -0.07, "quadrupole_splitting_mm_per_s": 0.39, "Vzz_1e21_V_per_m2": -4.69, "asymmetry": 0.11, "Vzz_axis": "towards a neighbouring O"}}}, "ground_state": {"method": "r²SCAN", "program": "dft", "energy_above_hull_meV_per_atom": 0, "magnetic_order": "none"}, "notes_on_the_results": {"notes": ["By Löwdin's projections, Sn's valence shell holds 0.78 s and 1.40 p electrons, of which the p orbital along the axis of Vzz holds 0.47 electrons, and the two across it 0.47 each on average. These counts move charge from anions to cations, so they compare only between sites with like neighbours, and to about 0.03 electron. In our tests an imbalance of under 0.2 electron followed the gradient poorly. In a few test crystals an s electron was worth about +3.6 mm/s of shift, and a p electron −0.4."]}, "run_times": {"this_property": ["r²SCAN single point with electric field gradients (12 atoms, 240 k-points): 18 s on 4 vCPUs (AMD EPYC).", "r²SCAN single point (12 atoms, 240 k-points): 23 s on 4 vCPUs (AMD EPYC).", "Together these used 2.7 vCPU-minutes."]}}